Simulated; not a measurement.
{"formula": "Zn4(P2S6)3", "space_group": "C2/m", "property": "surface energy and band edges", "of": {"face": "(1 1 -1)", "termination": "half a plane of S, with S at 1.63 Å, P (out of PS) at 1.77 Å, S at 2.42 Å, S (out of PS) at 2.68 Å, 2 S at 3.44 Å, Zn at 3.72 Å, P2S2 at 4.04 Å, Zn at 4.25 Å, half a plane of S at 4.44 Å and 2 S at 5.42 Å beneath it as cut"}, "method": {"name": "r²SCAN+rVV10 on a slab", "program": "dft"}, "notes": ["The cut isn't flat, but goes round some atoms.", "The cut breaks 1.7 Zn–S (2.32 Å) bonds per nm², for the two new faces together.", "The slab is bare and stoichiometric. A learned potential (PET-OMat) chose its cut and starting positions, from which r²SCAN+rVV10 relaxed it, with its middle held.", "The remaining notes are on the crystal's structure and ground state.", "The gap in r²SCAN+rVV10 is typically 20 to 30% too narrow, by our tests."], "caution": "Some of these results are doubtful; see the notes after them.", "structure": {"cell": {"a": 18.169, "b": 10.608, "c": 6.531, "beta": 95.74}, "sites": [["Zn", "8j", 0.1255, 0.1738, 0.1751], ["P", "4i", 0.0241, 0, 0.8495], ["P", "4i", 0.2805, 0, 0.1228], ["P", "4i", 0.3751, 0, 0.7923], ["S", "4i", 0.0733, 0, 0.3441], ["S", "4i", 0.2583, 0, 0.7954], ["S", "4i", 0.3966, 0, 0.119], ["S", "8j", 0.0804, 0.1621, 0.829], ["S", "8j", 0.0842, 0.3498, 0.3419], ["S", "8j", 0.2474, 0.3383, 0.7469]], "relaxed_in": "r²SCAN+rVV10", "starting_structure": "a measured one from the Crystallography Open Database", "slab": {"atoms": 56, "thickness_A": 10.9, "surface_cell": {"a": 10.52, "b": 11.89, "gamma": 67.2}}}, "values": {"surface_energy_J_per_m2": null, "ionisation_energy_eV": null, "electron_affinity_eV": null}, "ground_state": {"method": "r²SCAN+rVV10", "program": "dft", "energy_above_hull_meV_per_atom": 0, "magnetic_order": "none"}, "notes_on_the_results": {"notes": ["More than 3.5 Å below the face, neighbouring atoms move 0.6 Å against each other as the slab relaxes, so it may no longer be a piece of this crystal. So its figures are unreliable, and none is given as a value."], "on_the_method": {"known_error": "None applies, since it gives no value."}}, "run_times": {"this_property": ["The learned potential PET-OMat, first guess at the structure, which DFT may not use (28 atoms): 14 s on 4 vCPUs (Intel Xeon).", "The learned potential PET-OMat, screening and relaxations of candidate slabs, 4 runs: from 2.4 min (at most 128 atoms, 1 face) to 7.4 min (at most 128 atoms, 14 faces) on 16 vCPUs, summing to 19 min.", "r²SCAN+rVV10 relaxation in a fixed cell, 5 runs (4 k-points, cell with vacuum): from 34 s (56 atoms, 8 steps) to 1.7 min (112 atoms, 5 steps) on 16 vCPUs (AMD EPYC), summing to 5.2 min.", "r²SCAN+rVV10 single point, 9 runs: from 9 s (28 atoms, 20 k-points) to 61 s (112 atoms, 4 k-points, cell with vacuum) on 16 vCPUs (AMD EPYC), summing to 4.1 min.", "r²SCAN+rVV10 single point (28 atoms, 16 k-points): 20 s on 4 vCPUs (AMD EPYC).", "r²SCAN+rVV10 single point with band energies, 3 runs: from 9 s (28 atoms, 30 k-points, bands at 1 k-point) to 2.3 min (112 atoms, 4 k-points, bands at 14 k-points, cell with vacuum) on 16 vCPUs (AMD EPYC), summing to 3.4 min.", "r²SCAN+rVV10 single point with band energies (28 atoms, 12 k-points, bands at 1 k-point): 15 s on 4 vCPUs (AMD EPYC).", "HSE06 single point with band energies (28 atoms, 30 k-points, bands at 2 k-points): 42 s on 32 vCPUs (AMD EPYC).", "HSE06 single point (56 atoms, 4 k-points, cell with vacuum): 36 min on 16 vCPUs (AMD EPYC).", "HSE06 single point (84 atoms, 2 k-points, cell with vacuum): 39 min on 32 vCPUs (AMD EPYC).", "Together these used 39 vCPU-hours.", "These runs were for 3 cuts of its faces together."]}}